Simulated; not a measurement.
{"formula": "Ir3Si2", "space_group": "P-3m1", "property": "relaxed structure and formation energy", "method": {"name": "r²SCAN", "program": "our DFT code", "known_error": "On alloys and other crystals with few anions or none in our tests, it missed measured formation enthalpies by 0.05 eV per atom and volumes by 1.5% on average. Its competing phases and elements may have used one too. Put on one zero, their energies agreed within 0.13 meV per atom in nine of ten, but about one magnetic run in fifty ended in another state."}, "notes": ["A learned potential took the relaxation's first steps, and DFT finished it. No distortion of lower symmetry was looked for, except any that an order of spins or orbitals brings, so the crystal may be unstable against one.", "The values with spin–orbit coupling rest on a further run, with no atom moved. All the others leave it out. In our tests on six compounds, our DFT code and VASP differed by 0.01 eV per atom on average in the coupling's effect on the formation energy.", "The hull is built from a list of measured and predicted phases of these elements, in the same method. Most of those were relaxed by a learned potential and then loosely by DFT, which in a few left the potential's cell as it was.", "In our tests the cohesive energies of 22 transition metals missed by 0.4 eV per atom on average, and a compound carries its elements' errors in proportion.", "The states at the Fermi level are averaged over about 0.1 eV.", "A label such as Ir1 counts that element's sites, in the structure's order.", "The formation energy is relative to fcc Ir and diamond Si.", "Our list of phases has no other structure of this formula, so none was compared."], "values": {"formation_energy_eV_per_atom": -0.68, "energy_above_hull_meV_per_atom": 0, "cohesive_energy_eV_per_atom": 6.82, "band_gap_eV": 0.0, "states_at_fermi_level_per_eV_per_atom": 0.2, "unenhanced_sommerfeld_coefficient_mJ_per_K2_per_mol_of_atoms": 0.46, "density_g_per_cm3": 14.89, "volume_Å3_per_atom": 14.11, "magnetic_order": "none", "formation_energy_with_spin_orbit_eV_per_atom": -0.647, "band_gap_with_spin_orbit_eV": 0.0, "states_at_fermi_level_with_spin_orbit_per_eV_per_atom": 0.19, "dimensions_of_bonding": 3, "is_polar": false, "nearest_neighbours_Å": {"Ir–Si": 2.38}, "neighbours": {"Ir1": "6 Si at 2.53 Å and 6 Ir at 2.85 Å", "Ir2": "5 Si (3 at 2.38, 1 at 2.41 and 1 at 2.74 Å) and 6 Ir (3 at 2.85 and 3 at 2.91 Å)", "Si": "8 Ir at 2.38 to 2.74 Å"}, "shortest_distances_of_other_pairs_Å": {"Si–Si": 3.12}, "lowest_mixture_of_other_formulas": [{"formula": "Ir2Si", "space_group": "Fm-3m", "share_of_atoms": 0.6, "formation_energy_eV_per_atom": -0.535, "structure_is_from": "Alexandria"}, {"formula": "IrSi", "space_group": "Pnma", "share_of_atoms": 0.4, "formation_energy_eV_per_atom": -0.731, "structure_is_from": "the Materials Project"}], "energy_above_that_mixture_meV_per_atom": -66}, "measured": ["Measured on Ir3Si2 (hexagonal, P63/mmc): density 15.22 g/cm³."], "structure": {"cell": {"a": 3.976, "c": 5.152}, "sites": [["Ir", "1a", 0, 0, 0], ["Ir", "2d", "1/3", "2/3", 0.3272], ["Si", "2d", "1/3", "2/3", 0.7952]], "relaxed_in": "r²SCAN", "before_relaxation": {"source": "a calculated one from the Open Quantum Materials Database", "space_group": "P-3m1", "cell": {"a": 4.007, "c": 5.206}, "sites": [["Ir", "1a", 0, 0, 0], ["Ir", "2d", "1/3", "2/3", 0.3273], ["Si", "2d", "1/3", "2/3", 0.7939]]}}, "notes_on_the_results": {"notes": ["The relaxed crystal is itself among the listed phases, one built by analogy with a form of Rh₃Si₂.", "No lower state came from starting with parallel spins."]}, "run_times": {"relaxation_and_ground_state": ["The learned potential PET-MAD, first guess at the structure, which DFT may not use (5 atoms): 15 s on 4 vCPUs (AMD EPYC).", "Our DFT code, r²SCAN single point, 5 runs (5 atoms): from 4 s (144 k-points, spin-polarised) to 8 s (525 k-points, spin-polarised, light settings) on 4 vCPUs, summing to 30 s.", "Our DFT code, r²SCAN relaxation (5 atoms, 700 k-points, 6 steps): 17 s on 4 vCPUs (Intel Xeon).", "Our DFT code, r²SCAN relaxation (5 atoms, 1,470 k-points, 5 steps): 7 s on 16 vCPUs (AMD EPYC).", "Our DFT code, r²SCAN single point with band energies (5 atoms, 800 k-points, bands at 406 k-points): 7 s on 4 vCPUs (AMD EPYC 9R45).", "Our DFT code, r²SCAN single point with density of states (5 atoms, 288 k-points, 2,304-point k-mesh for the density of states): 5 s on 4 vCPUs (AMD EPYC 9R45).", "Our DFT code, r²SCAN+SOC single point with density of states (5 atoms, 288 k-points, 2,304-point k-mesh for the density of states): 14 s on 4 vCPUs (AMD EPYC 9R45).", "Together these used 7.7 vCPU-minutes."]}}